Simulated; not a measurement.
{"formula": "La2CoMnO6", "space_group": "R-3", "property": "vacancy", "of": {"defect": "La vacancy", "charge": 0}, "method": {"name": "r²SCAN+U (U = 2.3 eV on Co and 1.7 eV on Mn) supercell, relaxed in a fixed cell", "program": "dft", "known_error": ""}, "notes": ["Only the neutral defect was calculated, though in a crystal with a gap a charged one may cost less.", "The remaining notes are on the crystal's structure and ground state.", "In our tests on oxides, the gap in r²SCAN with a U missed measured ones by 0.5 eV on average, and was about as often too wide as too narrow.", "r²SCAN+U can choose the wrong magnetic order, or give one to a crystal that really has none."], "values": {"formation_energy_with_its_atom_put_in_its_element_eV": null, "element_as": null, "change_of_net_moment_muB": null}, "structure": {"cell": {"a": 5.541, "c": 13.311}, "sites": [["La", "6c", 0, 0, 0.2511], ["Co", "3a", 0, 0, 0], ["Mn", "3b", 0, 0, 0.5], ["O", "18f", 0.0142, 0.444, 0.2481]], "relaxed_in": "r²SCAN+U (U = 2.3 eV on Co and 1.7 eV on Mn)", "starting_structure": "a calculated one from the Open Quantum Materials Database"}, "ground_state": {"method": "r²SCAN+U", "program": "dft", "energy_above_hull_meV_per_atom": 0, "magnetic_order": "ferromagnetic"}, "notes_on_the_results": {"notes": ["Its energy isn't settled. Of the 26 atoms over 5.0 Å away, it moves 15 by more than the 0.5 Å that is allowed. The largest such move is O's 0.77 Å, so the supercell may be too small for it, or the crystal unstable. It changes how the orbitals are filled over 5.0 Å away, so the supercell has left the crystal's state. In a supercell of 80 atoms that repeats every 10.9 Å, the calculation gave 10.96 eV for the vacancy, against double hcp La (space group P6_3/mmc). That is after 0.02 eV was taken off, by an estimate, for electrons or holes that crowd the bands. The cell's net moment changed by +1.00 μB. A lone vacancy's energy in this crystal may be very different, so nothing here counts as a value. A learned potential (PET-OMat) gave DFT its first guess. Four further starting structures for DFT had a new bond between two of the vacancy's anions, or one anion moved into the empty site. Those gave no clearly lower form."]}, "run_times": {"this_property": ["The learned potential PET-OMat, relaxations of a supercell with a vacancy (79 atoms, 1 defect position): 96 s on 16 vCPUs (AMD EPYC).", "r²SCAN+U single point, 8 runs (spin-polarised): from 1.7 min (79 atoms, 16 k-points) to 7.2 min (79 atoms, 9 k-points) on 16 vCPUs (AMD EPYC), summing to 31 min.", "r²SCAN+U single point, 2 runs (10 atoms, spin-polarised): 10 s (72 k-points) and 13 s (128 k-points) on 4 vCPUs (AMD EPYC).", "r²SCAN+U relaxation in a fixed cell, 15 runs (9 k-points, spin-polarised): from 4.4 min (80 atoms, 11 steps) to 32 min (79 atoms, 49 steps) on 16 vCPUs (AMD EPYC), summing to 3.6 h.", "r²SCAN+U relaxation in a fixed cell, 3 runs (79 atoms, 9 k-points, spin-polarised): from 9.9 min (27 steps) to 11 min (29 steps) on 32 vCPUs (AMD EPYC), summing to 31 min.", "Together these used 84 vCPU-hours.", "Its runs, timed or not, include those on the perfect crystal, but not any shared ones behind its element's energy."]}}